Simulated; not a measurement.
{"material": "amorphous Ge₆₃Nb₂₉Ti₈ oxide", "nominal_atomic_percent": {"Ge": 20.03, "Nb": 9.22, "O": 68.2, "Ti": 2.54}, "how_its_cells_were_made": "The learned potential PET-MAD-S 1.6 cooled 6 melts of about 100 atoms (starting temperature 3100 to 4200 K) at 67 to 91 K/ps, with its pressure corrected to DFT's, to 45% of their starting temperature, and then to 300 K in a few ps. VASP, in r²SCAN+rVV10 without spin, then relaxed each glass's atoms and volume at 0 K. Springs kept the hot anions from pairing. So fast a quench leaves more disorder than a real glass has, and the composition may really crystallise or unmix.", "cell": "Number 3 of 6. One cell's values scatter about the glass's.", "atoms_in_the_cell": {"Ge": 20, "Nb": 10, "O": 69, "Ti": 2}, "structure": {"method": "A learned potential's quench, last relaxed in r²SCAN+rVV10 by our DFT code.", "cubic_cell_side_angstrom": 11.193, "positions_angstrom": {"Ge": [[0.07, 8.19, 2.94], [7.96, 8.94, 4.75], [11.14, 4.21, 4.85], [3.81, 0.15, 7.74], [5.19, 1.66, 5.32], [1.31, 5.38, 8.47], [10.21, 7.49, 8.04], [7.63, 3.96, 9.34], [7.75, 11.04, 0.19], [5.87, 8.79, 10.38], [4.64, 6.22, 10.78], [6.02, 1.45, 9.58], [8.9, 6.39, 3.36], [1.55, 2.27, 8.73], [8.25, 3.95, 1.41], [7.54, 6.03, 7.06], [4.17, 0.97, 0.99], [10.13, 9.64, 10.05], [5.16, 3.77, 1.49], [6.26, 8.64, 7.35]], "Nb": [[11.13, 2.5, 0.62], [0.36, 0.87, 3.69], [10.32, 10.53, 6.59], [2.78, 9.93, 2.9], [1.58, 5.71, 0.93], [2.31, 9.89, 10.55], [8.33, 2.77, 6.11], [3.37, 4.52, 4.01], [3.19, 8.08, 8.31], [2.18, 7.15, 5.37]], "O": [[8.78, 7.3, 7.05], [2.47, 8.56, 6.47], [1.49, 5.03, 5.12], [2.18, 4.79, 2.53], [8.7, 2.97, 8.32], [0.47, 10.29, 10.53], [5.16, 4.57, 11.12], [2.63, 10.26, 8.45], [7.68, 4.63, 6.07], [1.46, 3.78, 7.86], [6.46, 2.19, 6.41], [3.75, 6.07, 4.95], [4.19, 0.39, 6.04], [8.27, 2.29, 4.38], [9.98, 7.94, 9.73], [1.82, 8.2, 9.54], [2.28, 0.29, 3.77], [4.05, 2.97, 4.87], [8.11, 5.58, 2.06], [7.81, 0.84, 1.58], [6.93, 8.81, 8.97], [6.02, 1.06, 3.91], [3.05, 0.41, 10.96], [7.49, 5.57, 8.75], [7.68, 0.82, 9.86], [10.89, 5.9, 8.01], [4.63, 9.18, 7.47], [9.6, 10.58, 8.65], [3.89, 2.55, 1.73], [5.55, 1.51, 0.06], [9.56, 7.93, 2.78], [6.1, 6.98, 6.81], [0.7, 7.2, 1.62], [6.12, 3.1, 9.09], [9.59, 2.93, 1.78], [7.04, 9.56, 6.12], [5.99, 7.25, 0.0], [4.22, 6.59, 9.11], [0.55, 7.53, 4.51], [10.15, 5.3, 3.87], [0.68, 1.25, 1.76], [9.1, 9.97, 0.21], [7.55, 10.03, 3.48], [0.25, 4.37, 0.82], [2.46, 9.28, 1.09], [10.01, 1.65, 10.53], [0.5, 2.7, 4.07], [3.12, 1.71, 8.25], [4.3, 10.87, 2.14], [6.31, 10.07, 0.26], [2.29, 6.42, 7.41], [4.15, 9.01, 10.08], [7.79, 7.19, 4.5], [8.38, 4.11, 10.87], [3.34, 6.44, 0.73], [1.32, 2.54, 10.44], [1.64, 5.54, 10.16], [9.11, 0.93, 6.78], [0.14, 1.36, 8.21], [10.14, 3.57, 6.09], [9.79, 0.48, 3.57], [9.55, 9.51, 5.27], [6.75, 3.21, 1.89], [0.44, 0.11, 5.62], [4.8, 4.84, 2.84], [0.69, 9.81, 2.92], [2.99, 8.39, 3.9], [5.35, 0.21, 8.62], [11.05, 8.88, 7.36]], "Ti": [[7.76, 0.66, 3.36], [9.58, 1.34, 8.79]]}}, "density": {"method": "The volume that VASP's r²SCAN+rVV10 gave after the learned potential's quench.", "known_error": "It was 4% from the measured density (root mean square) in 45 oxide glasses and dense films.", "g_per_cm3": 4.24}, "thermal_conductivity": {"method": "Calculated by the harmonic theory of Allen and Feldman, in r²SCAN+rVV10 without spin, by our plane-wave PAW DFT code. That relaxed the cell's atoms again at its volume, to 0.003 eV/Å, and found its force constants by perturbation theory, at 500 eV and Γ. They were interpolated to 4×4×4 wavevectors, with the long-ranged forces of the Born charges. A mode's diffusivity sums its couplings to the others by the heat flux, and we gave that sum's delta function a Gaussian's standard deviation of 1.1 meV, which is four spacings of the lower half of the modes. The modes have Bose–Einstein statistics, and the structure is frozen at every temperature. Anharmonicity, the long free paths of sound waves, any electrons' heat and a film's interfaces are left out.", "known_error": "It usually reads low, and it failed its check on films. For about 55 bulk oxide glasses at room temperature, it gave a median 0.8 of the measured value, and 0.65 to 1.1 for eight in ten. About a quarter of those were measured as diffusivities, which we multiplied by our own heat capacities. For 19 oxide and nitride films the median was 0.8 too, but that range was 0.5 to 1.6, and it predicted the changes between one laboratory's films no better than assuming none. In–Zn and In–Ga–Zn oxides read 0.45 to 0.75, and no oxide of Hf or Zr could be checked. Other temperatures are nearly unchecked, and the cold values can be much lower still, as Si₃N₄'s was at 100 K.", "at_300_k_w_per_m_k": 0.69, "along_x_y_and_z_at_300_k_w_per_m_k": [0.632, 0.783, 0.655], "by_temperature_w_per_m_k": {"100 K": 0.394, "150 K": 0.514, "200 K": 0.592, "250 K": 0.648, "300 K": 0.69, "400 K": 0.746, "500 K": 0.78, "600 K": 0.801}}, "dielectric_response": {"method": "Perturbation theory in r²SCAN+rVV10 by our DFT code, on a shifted 2×2×2 mesh, with the ions' part from the harmonic modes at Γ. One soft mode can dominate that part in a cell.", "known_error": "These weren't themselves checked against measurements. In 356 oxide cells both constants were a median 2% above those of a method in VASP, whose static constant erred by about 25% against measured oxides. That one was 1.6 to 1.8 times too high for five of nine films with much La or Zr, and only 0.4 to 0.6 of the four highest measured constants, those of Nb₂O₅, SrTa₂O₆, LaLuO₃ and a bismuth borate.", "electronic_dielectric_constant": 3.59, "static_dielectric_constant": 10.9, "mean_born_charges_e": {"Ge": 3.68, "Nb": 5.72, "O": -2.04, "Ti": 4.8}}, "run_times": ["r²SCAN+rVV10 relaxation, perturbation theory with a field and Allen–Feldman sums in our DFT code (101 atoms): 694 s on 16 vCPUs (AMD EPYC)."]}